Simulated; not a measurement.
{"formula": "AmIrIn", "space_group": "P-62m", "property": "orbital make-up of the electronic states", "method": {"name": "r²SCAN, with Löwdin's projections of the states", "program": "our DFT code", "known_error": "In our tests on 61 crystals, our DFT code and VASP agreed within 0.05 eV on a centre and 1 point on a share nine times in ten, but another choice of orbitals often changes a share by 10 to 60% of itself, and typically moves a centre by 0.1 eV, or by 0.3 for an early metal's d and 0.7 for a metal's p."}, "notes": ["Our DFT code projects the states on free atoms' orbitals, made orthogonal by Löwdin's method, and our own script averages over energy, so counts and shares are approximate.", "A shell's centre is the mean energy of the middle 80% of its filled states, over all its element's atoms, and its marks are the means around their 10% and 90% points. Its count includes its share of the bonds, so a formally empty shell has one too.", "Energies are from the Fermi level, and states are counted down to −12 eV, or −17 for Am 6d, In 5s and In 5p. A shell may have gaps between its marks, so its centre is a mean and needn't be a level. Weight in a distant band can pull a mark far out, and the centre too.", "In reality the 5f states of Am are much changed by spin–orbit coupling and by correlation, which are left out, so their figures are only a rough guide.", "Densities of states are of both spins, and are converged to about 5%, except beside narrow peaks and in dips. Those at the Fermi level are averaged over about 0.1 eV, so beside a steep edge they take in its tail.", "The rest of the states lies in shells that aren't named, such as most elements' outer s, or in no orbital, as between the atoms. Most metals' empty p shells aren't projected on, so their neighbours' counts and shares take in part of that weight.", "The d shell of Am is wide enough to take in part of the neighbours' states, so its weight in the filled states and at the Fermi level can be too high.", "These states are calculated without spin–orbit coupling, which would split In 5p and Ir 5d.", "The remaining notes are on the crystal's structure and ground state.", "Nearly all the compounds of Am from which the hull is built are copies of like elements' compounds, so a missing competing phase is likelier than usual.", "A partly filled 5f shell has several states in r²SCAN, and a calculation can end in one that is up to 0.1 eV per atom above the lowest, with another gap and another ranking of the magnetic orders. In our tests, r²SCAN's volumes for metals with moments on americium ran from 4 to 15% too large. In our tests against measurement, r²SCAN bound trivalent americium too weakly, by about 0.8 eV for each Am atom, and tetravalent by 0.4. So it can make americium divalent where it really isn't.", "The ground state's moments on americium are the spins alone, without the orbital moments that spin–orbit coupling brings. In trivalent americium, the usual kind, the orbital moment cancels the spin, so americium may really have no moment.", "DFT can miss strong correlation in the 5f bands of americium, so the real states at the Fermi level may be quite different.", "r²SCAN can give a metal moments that are too large, or that the real one lacks, and can choose the wrong order."], "caution": "The crystal's structure or ground state is in some doubt; see the notes after the results.", "structure": {"cell": {"a": 7.424, "c": 4.133}, "sites": [["Am", "3f", 0.4132, 0, 0], ["Ir", "1a", 0, 0, 0], ["Ir", "2d", "1/3", "2/3", 0.5], ["In", "3g", 0.7492, 0, 0.5]], "relaxed_in": "r²SCAN", "starting_structure": "a calculated one, made by putting other elements into a structure from the Materials Project or the Crystallography Open Database, with its cell estimated from like compounds, by learned potentials and a fit to DFT's volumes"}, "values": {"filled_shells": {"Am 6d": {"electrons_per_atom": 2.1, "centre_eV": -2.94, "lower_mark_eV": -6.3, "upper_mark_eV": -0.6}, "Am 5f": {"electrons_per_atom": 6.6, "centre_eV": -0.63, "lower_mark_eV": -1.5, "upper_mark_eV": -0.3}, "Ir 5d": {"electrons_per_atom": 8.1, "centre_eV": -2.32, "lower_mark_eV": -3.5, "upper_mark_eV": -1.1}, "In 5s": {"electrons_per_atom": 1.0, "centre_eV": -5.98, "lower_mark_eV": -8.1, "upper_mark_eV": -2.0}, "In 5p": {"electrons_per_atom": 1.8, "centre_eV": -3.02, "lower_mark_eV": -5.9, "upper_mark_eV": -0.7}}, "states_at_the_fermi_level_per_eV_per_atom": 0.79, "mean_states_per_eV_per_atom_in_ranges_from_the_fermi_level": {"−1.5 to 0 eV": 1.84, "−0.3 to 0 eV": 1.28, "0 to 0.3 eV": 0.73, "0 to 1.5 eV": 0.63}, "shares_at_the_fermi_level_percent": {"Am 5f": 46, "Ir 5d": 21, "Am 6d": 13, "In 5p": 12, "In 5s": 3, "the rest": 5}, "states_at_the_fermi_level_per_eV_per_atom_of_its_element": {"Am 6d": 0.31, "Am 5f": 1.09, "Ir 5d": 0.5, "In 5s": 0.063, "In 5p": 0.28}}, "ground_state": {"method": "r²SCAN", "program": "our DFT code", "energy_above_hull_meV_per_atom": 0, "magnetic_order": "antiferromagnetic", "kind_of_order_is_decided_in_this_method": false}, "notes_on_the_results": {"notes": ["Within 1.5 eV of the Fermi level the density of states, per eV and atom and averaged over about 0.1 eV, is highest (4.89) at −0.65 eV. It stays above half of that from −0.83 to −0.38 eV. Within 1.5 eV of the Fermi level it is lowest (0.33) at +1.45 eV.", "The remaining notes are on the crystal's structure and ground state.", "The magnetic order is undecided, since the lowest states are too close to rank with confidence.", "Spin–orbit coupling takes the ground state's density of states at the Fermi level from 0.79 to 1.05 per eV per atom. So large a change may come from a sharp peak, and is then unreliable."]}, "run_times": {"this_property": ["Our DFT code, r²SCAN single point with density of states (18 atoms, 6×6×6 k-mesh, 10×10×10 k-mesh for the density of states, spin-polarised): 6.0 min on 16 vCPUs (Intel Xeon)."]}}